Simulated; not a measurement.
{"formula": "ZrSi", "space_group": "Pnma", "property": "plasma frequency and Fermi velocity", "method": {"name": "r²SCAN", "program": "The DFT code and BoltzTraP2 26.3.1", "known_error": "In our tests on 28 metals, its plasma frequencies missed the measured ones by 13% in the median and were mostly too high, most of all in the magnets Fe and FeSn, at 1.7 and 2.6 times the measured."}, "notes": ["BoltzTraP2 interpolated the bands from 2275 irreducible k-points. The sums over the Fermi surface are at 300 K, without spin–orbit coupling. The plasma frequency is Drude's, unscreened. All electrons are taken to have one mean free path λ, which isn't calculated. Correlations that make electrons heavier are left out.", "The remaining notes are on the crystal's structure and ground state.", "A crystal with this formula and space group has been made, but this one began from another, predicted structure, and needn't have the same arrangement of atoms."], "values": {"plasma_frequency_eV": 2.5, "rms_fermi_velocity_1e5_m_per_s": 3.94, "resistivity_times_mean_free_path_1e-16_ohm_m2": 34.1, "lowest_plasma_frequency_eV": 2.16, "highest_plasma_frequency_eV": 2.67, "resistivity_times_mean_free_path_along_best_axis_1e-16_ohm_m2": 28.8, "resistivity_times_mean_free_path_along_worst_axis_1e-16_ohm_m2": 43.3}, "structure": {"cell": {"a": 14.063, "b": 3.773, "c": 5.32}, "sites": [["Zr", "4c", 0.0373, 0.25, 0.2471], ["Zr", "4c", 0.2868, 0.25, 0.5024], ["Si", "4c", 0.1041, 0.25, 0.7615], ["Si", "4c", 0.3548, 0.25, 0.9894]], "relaxed_in": "r²SCAN", "starting_structure": "a calculated one from the Open Quantum Materials Database"}, "ground_state": {"method": "r²SCAN", "program": "dft", "energy_above_hull_meV_per_atom": 0, "magnetic_order": "none"}, "notes_on_the_results": {"notes": ["The plasma frequency is 2.67 eV along a, 2.65 along c and 2.16 along b, with a root mean square of 2.50. On their own k-mesh, these sums have 0.27 states per eV and atom at the Fermi level.", "The resistivity times λ is 28.8 × 10⁻¹⁶ Ω m² along a, 33.1 along c and 43.3 along b, with a harmonic mean of 34.1."]}, "run_times": {"this_property": ["r²SCAN single point with band energies, 10 runs (16 atoms, 160 k-points): from 12 s (bands at 64 k-points) to 74 s (bands at 1,138 k-points) on 16 vCPUs (AMD EPYC), summing to 5.6 min.", "BoltzTraP2, band interpolation and Boltzmann transport, 5 runs (16 atoms, 8 bands): from 2 s (64 irreducible k-points) to 25 s (2,275 irreducible k-points) on 4 vCPUs, summing to 40 s.", "Together these used 93 vCPU-minutes."]}}